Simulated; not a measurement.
{"formula": "Ag2VO3F", "space_group": "P2_1/c", "property": "electric field gradients and quadrupole couplings", "method": {"name": "r²SCAN", "program": "dft", "known_error": "In our tests on 74 crystals, 83 quadrupole couplings of various elements lay typically 10% from the measured ones, and within 25% four times in five, though small ones can be far off."}, "notes": ["The gradients are for atoms at rest. Vzz is the tensor's principal value of largest size. A coupling is the size of eQVzz/h, for the isotope's tabulated quadrupole moment Q (Stone, IAEA, INDC(NDS)-0833, 2021). A site's number counts its element's sites in the structure's order.", "The remaining notes are on the crystal's structure and ground state.", "r²SCAN puts Cu's and Ag's filled d levels too high, so such a compound's gap is typically 0.8 to 1.5 eV too narrow, and can close."], "caution": "Some of these results are doubtful; see the notes after them.", "values": {"sites": {"Ag1": {"Vzz_1e21_V_per_m2": 1.95, "asymmetry": 0.72}, "Ag2": {"Vzz_1e21_V_per_m2": -10.3, "asymmetry": 0.21}, "Ag3": {"Vzz_1e21_V_per_m2": -2.91, "asymmetry": 0.22}, "Ag4": {"Vzz_1e21_V_per_m2": -6.99, "asymmetry": 0.8}, "V1": {"Vzz_1e21_V_per_m2": 1.63, "asymmetry": 0.41, "Vzz_axis": "at 75° to its shortest bond (to O)", "isotope": "51V", "quadrupole_coupling_size_MHz": 2.04, "highest_NQR_line_MHz": 0.43}, "V2": {"Vzz_1e21_V_per_m2": -5.99, "asymmetry": 0.74, "Vzz_axis": "at 26° to its shortest bond (to O)", "isotope": "51V", "quadrupole_coupling_size_MHz": 7.53, "highest_NQR_line_MHz": 1.52}, "O1": {"Vzz_1e21_V_per_m2": -2.31, "asymmetry": 0.76, "isotope": "17O", "quadrupole_coupling_size_MHz": 1.43, "highest_NQR_line_MHz": 0.393}, "O2": {"Vzz_1e21_V_per_m2": 4.01, "asymmetry": 0.69, "isotope": "17O", "quadrupole_coupling_size_MHz": 2.48, "highest_NQR_line_MHz": 0.692}, "O3": {"Vzz_1e21_V_per_m2": 3.29, "asymmetry": 0.26, "isotope": "17O", "quadrupole_coupling_size_MHz": 2.03, "highest_NQR_line_MHz": 0.602}, "O4": {"Vzz_1e21_V_per_m2": 2.5, "asymmetry": 0.53, "isotope": "17O", "quadrupole_coupling_size_MHz": 1.55, "highest_NQR_line_MHz": 0.443}, "O5": {"Vzz_1e21_V_per_m2": -3.94, "asymmetry": 0.72, "isotope": "17O", "quadrupole_coupling_size_MHz": 2.44, "highest_NQR_line_MHz": 0.675}, "O6": {"Vzz_1e21_V_per_m2": 2.93, "asymmetry": 0.81, "isotope": "17O", "quadrupole_coupling_size_MHz": 1.81, "highest_NQR_line_MHz": 0.495}, "F1": {"Vzz_1e21_V_per_m2": 5.65, "asymmetry": 0.51}, "F2": {"Vzz_1e21_V_per_m2": 2.49, "asymmetry": 0.43}}}, "structure": {"cell": {"a": 5.614, "b": 10.415, "c": 13.689, "beta": 114.56}, "sites": [["Ag", "4e", 0.0808, 0.2456, 0.2741], ["Ag", "4e", 0.1647, 0.5259, 0.4092], ["Ag", "4e", 0.1768, 0.5486, 0.9343], ["Ag", "4e", 0.2622, 0.6991, 0.5859], ["V", "4e", 0.3878, 0.235, 0.0858], ["V", "4e", 0.4321, 0.5167, 0.2144], ["O", "4e", 0.1743, 0.1705, 0.9676], ["O", "4e", 0.1564, 0.6027, 0.1653], ["O", "4e", 0.3008, 0.107, 0.5948], ["O", "4e", 0.298, 0.7238, 0.4037], ["O", "4e", 0.3586, 0.1496, 0.1895], ["O", "4e", 0.3916, 0.0785, 0.8052], ["F", "4e", 0.2125, 0.5606, 0.7539], ["F", "4e", 0.4571, 0.1115, 0.3958]], "relaxed_in": "r²SCAN", "starting_structure": "a measured one from the Crystallography Open Database"}, "ground_state": {"method": "r²SCAN", "program": "dft", "energy_above_hull_meV_per_atom": 0, "magnetic_order": "none"}, "notes_on_the_results": {"notes": ["By Löwdin's projections, V1's d orbitals hold 3.27 electrons, and dxy + dx²−y² − (dxz + dyz)/2 − dz² is +0.05, with z along the axis of Vzz; V2's d orbitals hold 3.18 electrons, and dxy + dx²−y² − (dxz + dyz)/2 − dz² is −0.19, with z along the axis of Vzz. These counts move charge from anions to cations, so they compare only between sites with like neighbours, and to about 0.03 electron. A positive imbalance makes Vzz more positive, but uneven p orbitals, which aren't counted, often outweigh it.", "Where the asymmetry is near 1, Vzz's sign and axis say little."]}, "run_times": {"this_property": ["r²SCAN single point with electric field gradients (56 atoms, 60 k-points): 63 s on 16 vCPUs (AMD EPYC).", "r²SCAN single point (56 atoms, 60 k-points): 71 s on 16 vCPUs (AMD EPYC).", "Together these used 36 vCPU-minutes."]}}